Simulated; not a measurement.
{"title": "Diffusion of Ni through Ta₂C, by Ta vacancies", "series": ["Guests in Ta₂C, on the Ta site", "Ni in conducting carbides, on a metal's site"], "method": "Plane-wave PAW DFT in our DFT code, in a neutral periodic cell of the ideal crystal, of fixed size, at 0 K, with no zero-point energy or spin–orbit coupling. The learned potential PET-OMat-S 1.0 proposed starting structures, and gives none of the values. r²SCAN relaxed them with quicker settings: a 2×2×2 k-mesh, a smearing of 0.2 eV, coarser grids, larger cores for a host's late metals, and plane waves that fade out around 390 eV. r²SCAN's energies are single points at those structures, on a 6×6×6 mesh (interpolated from a coarser one) with that cutoff at 510 eV and a search for lower electronic and magnetic states, and are extrapolated from a smearing of 0.1 eV to none. PBEsol, RPBE and optB86b-vdW gave single points on the coarse mesh, with spin only where r²SCAN has moments and with those structures stretched to each one's own lattice, and take r²SCAN's correction for the mesh. HSE06 did likewise at r²SCAN's lattice, for r²SCAN's lowest form and highest saddle alone, though a hybrid on so coarse a mesh is unreliable in a conductor. Tantalum has 13 valence electrons.", "search": "The potential found 20 forms and tried 96 paths between them. r²SCAN then made 15 relaxations, screened the saddles that could matter by single points, and made 5 climbing-image elastic bands, from bent starts. No saddle's vibrations were calculated. The search allows one vacancy, within 5.5 Å of the guest, and at most one host atom on a wrong site, so it leaves out clusters of vacancies. This is diffusion through the perfect lattice, while in a real film grain boundaries are often much faster.", "definitions": "The migration barrier is the highest saddle of the lowest path found on which the guest can travel without end, over the defect's lowest form. The pair has to travel as a whole, so the vacancy must also get round the guest, or leave it and come back. A binding energy is positive where the two attract. The activation energies are the highest saddle over the lone guest on its site, with and without the cost of making the vacancy, and hold at low temperature while few guests are paired. But where a vacancy costs less than the binding energy, most guests on these sites are paired in equilibrium, so the one with equilibrium vacancies counts from the pair, and equals the migration barrier. Clusters aren't allowed for. A guest that prefers another sort of site has to pay that difference too. A removed host atom goes to a reservoir at either of two limits. Each is where the host meets that pure element (body-centred cubic Ta; diamond) or, if that comes first, where the other element's vacancies cost nothing. Each method has its own limits, which are named as in r²SCAN. These are outer bounds, which ignore antisites, the host's other compounds and any that the guest would form. A relaxation volume is by how much the defect would swell the crystal at a fixed shape (which the bulk modulus also assumes), and directions are on the conventional cell's three axes.", "known_errors": "Against measurements, the main method's activation energies with equilibrium vacancies, taken at a pure element's chemical potential or midway between the two and not at these records' narrower limits, were 51% off on average (2.25 eV, and at worst 101% too high, for Mo in MoSi₂) for 10 cases in TiC, ZrC, NbC, NiAl, MoSi₂, TiSi₂, CoSi₂ and TiN, and 9 were too high. That misses our mark for the values. The other functionals erred alike. The cell's size and the search's limits explain a part. The rest, which wasn't tested, is probably that real samples are off stoichiometry, and diffuse by clusters of defects or along boundaries. So diffusion in a real film may be many decades faster. The barrier wasn't checked apart from the other terms. In tests, a final mesh 1.6 times as dense moved 9 barriers by 0.01 eV on average (0.4% of their size, and 0.03 eV at most), and 21 vacancies' formation energies by 0.03 eV on average (1.4% of their size, and 0.13 eV at most). Cells of twice the size moved 14 barriers by 0.09 eV on average (3.0% of their size, and 0.39 eV at most), and 12 vacancies' formation energies by 0.07 eV on average (2.3% of their size, and 0.29 eV at most). VASP in our DFT code's place moved 7 barriers by 0.01 eV on average (0.3% of their size, and 0.02 eV at most), and 4 vacancies' formation energies by 0.01 eV on average (0.3% of their size, and 0.02 eV at most). The search can miss a lower path or form. Of 53 routes that a test searched again, twice as hard and with other potentials, 4 ended with a saddle or a resting form over 0.1 eV lower, and 2 with one that much higher, by up to 23% of the barrier. Binding energies are less sure in proportion. The denser mesh moved 7 of them by 0.03 eV on average (9% of their size, and 0.06 eV at most), and the larger cells moved 10 by 0.04 eV (10%, and 0.14 eV at most).", "host": {"name": "Ta₂C", "structure": "anti-CdI₂ type", "space_group": "P-3m1 (164)", "r²SCAN lattice constants, Å": [3.11, 3.11, 4.942], "r²SCAN bulk modulus, GPa": 270, "supercell": "108 sites, at least 11.85 Å from their images", "formation energy, eV per atom": {"r²SCAN": -0.73, "PBEsol": -0.67, "RPBE": -0.66, "optB86b-vdW": -0.66}, "r²SCAN mean Bader charges, e": {"Ta": 1.0, "C": -2.01}, "r²SCAN chemical potentials, in eV from the pure elements'": {"Ta-rich": {"Ta": 0.0, "C": -2.19}, "C-rich": {"Ta": -1.1, "C": 0.0}}}, "values": {"migration barrier, eV": {"r²SCAN": 3.3, "PBEsol": 3.28, "RPBE": 3.21, "optB86b-vdW": 3.18, "HSE06": 3.53}, "vacancy's formation energy, eV": {"against pure Ta": {"r²SCAN": 5.46, "PBEsol": 5.69, "RPBE": 5.16, "optB86b-vdW": 5.49}, "Ta-rich": {"r²SCAN": 5.46, "PBEsol": 5.69, "RPBE": 5.16, "optB86b-vdW": 5.49}, "C-rich": {"r²SCAN": 4.36, "PBEsol": 4.69, "RPBE": 4.17, "optB86b-vdW": 4.5}}, "activation energy with equilibrium vacancies, eV": {"Ta-rich": {"r²SCAN": 7.87, "PBEsol": 8.12, "RPBE": 7.51, "optB86b-vdW": 7.86}, "C-rich": {"r²SCAN": 6.77, "PBEsol": 7.12, "RPBE": 6.52, "optB86b-vdW": 6.87}}, "binding energy of the lowest pair, eV": {"r²SCAN": 0.89, "PBEsol": 0.84, "RPBE": 0.86, "optB86b-vdW": 0.81}, "activation energy at a fixed concentration of vacancies, eV": {"r²SCAN": 2.41, "PBEsol": 2.43, "RPBE": 2.35, "optB86b-vdW": 2.37}, "r²SCAN binding energy of a pair 5.37 Å apart, partly with the quicker settings, eV": -0.06, "the path's highest hop that moves the guest": {"in which": "the guest moves 3.44 Å", "its top over the lowest pair, eV": {"r²SCAN": 1.94, "PBEsol": 2.22, "RPBE": 1.89, "optB86b-vdW": 1.97}}, "directions": "That barrier is for travel within the (0 0 1) plane or any equivalent. A vacancy that goes further than 5.5 Å from the guest wasn't tried, and might open more directions at that barrier.", "migration barrier in all three dimensions (an upper bound), eV": {"r²SCAN": 4.8, "PBEsol": 4.65, "RPBE": 4.58, "optB86b-vdW": 4.54}, "agreement": "r²SCAN, PBEsol, RPBE and optB86b-vdW put the migration barrier from 3.18 to 3.30 eV, a spread of 4% of r²SCAN's value."}, "rates": {"about": "Each is log₁₀ of a rate in s⁻¹, as ν exp(−E/kT) with that functional's energy. ν is 3.1 THz, the frequency in a sine-shaped well of the limiting hop's r²SCAN height, length and mass. That leaves out the entropy and the number of equivalent hops, which can add two or more decades, and an error of 0.1 eV is 0.75 decades at 400 °C.", "one pair's passages over the highest saddle": {"100 °C": {"r²SCAN": -32.1, "PBEsol": -31.8, "RPBE": -30.9, "optB86b-vdW": -30.4}, "400 °C": {"r²SCAN": -12.2, "PBEsol": -12.1, "RPBE": -11.5, "optB86b-vdW": -11.3}, "800 °C": {"r²SCAN": -3.0, "PBEsol": -2.9, "RPBE": -2.6, "optB86b-vdW": -2.4}}}, "the lowest form, in r²SCAN": {"form": "The guest is on a site of Ta, 0.22 Å from its centre. Empty site: Ta (3.2 Å from the guest).", "guest's nearest atoms' distances, Å": {"C": [2.06, 2.09, 2.09]}, "guest's moment, μB": 0.0, "relaxation volume, Å³": -6.0, "atoms around the guest (x y z from it, Å)": "C -1.52 -0.88 1.08; C 1.61 -0.86 1.03; C 0.06 1.82 1.03; Ta 0.06 -1.74 2.29; Ta -1.47 0.92 2.29; Ta 1.59 0.92 2.27; Ta -1.48 -2.61 -0.19; Ta -3.00 0.03 -0.19; Ta 1.61 -2.61 -0.21; Ta -1.46 2.70 -0.21; Ta 0.11 -1.75 -2.64; Ta -1.46 0.97 -2.64; Ta 3.18 0.00 -0.20; Ta 1.58 2.75 -0.20"}, "the highest saddle, in r²SCAN": {"on a hop in which": "an atom of Ta moves 3.04 Å", "that atom's nearest atoms' distances, Å": {"C": [2.06], "Ni": [2.53]}, "guest's nearest atoms' distances, Å": {"C": [2.03, 2.03, 2.04], "Ta": [2.53]}, "guest's Bader charge, e": -0.03, "guest's Bader volume, Å³": 12.4, "guest's moment, μB": 0.0, "relaxation volume, Å³": -4.7, "atoms around the guest (x y z from it, Å)": "C -1.57 -0.90 0.92; C 0.00 1.81 0.92; C 1.56 -0.90 0.94; Ta 0.73 -0.42 -2.39; Ta 0.00 -1.78 2.16; Ta 1.54 0.89 2.16; Ta -1.55 0.89 2.15; Ta 3.05 -0.01 -0.35; Ta 1.54 -2.64 -0.35; Ta -1.53 -2.64 -0.37; Ta 1.52 2.65 -0.37; Ta -1.52 2.65 -0.35; Ta -3.06 -0.01 -0.35; Ta -1.64 0.95 -2.82"}, "path": {"about": "Energies here are r²SCAN's with the quicker settings, over form A, which is the lowest with the final ones. These hops can be repeated without end, and each round advances the guest by 1.56 Å along [1 0 0] on average.", "forms": {"A": {"energy, eV": 0.0, "form": "The guest is on a site of Ta, 0.22 Å from its centre. Empty site: Ta (3.2 Å from the guest)."}}, "hops": [{"from": "A", "to": "A", "in which": "an atom of Ta moves 3.04 Å", "top, eV": 3.29}, {"from": "A", "to": "A", "in which": "the guest moves 3.44 Å", "top, eV": 1.94}]}, "run_times": ["r²SCAN relaxation of the perfect supercell, in our DFT code (108 atoms): 64 s on 16 vCPUs (AMD EPYC).", "r²SCAN single points at the full cutoff, on the fine mesh with a search for lower electronic states, and on the coarse mesh, in our DFT code, 3 runs (107 to 108 atoms): 461 to 664 s each on 32 vCPUs (AMD EPYC).", "single points in PBEsol, RPBE, optB86b-vdW, in our DFT code, 4 runs (107 to 108 atoms): 169 to 2,633 s each on 8 vCPUs (AMD EPYC, Intel Xeon).", "relaxations of a reference crystal or molecule in each functional, in our DFT code, 8 runs (1 to 8 atoms): 5 to 44 s each on 8 vCPUs (AMD EPYC).", "a search for forms and paths with the learned potential PET-OMat-S 1.0, which only proposes structures (107 atoms): 818 s on 8 vCPUs (AMD EPYC).", "a stretch of the search for the lowest path, which is many r²SCAN relaxations and elastic bands, in our DFT code, 3 runs (107 atoms): 2 to 4,358 s each on 16 vCPUs (AMD EPYC).", "r²SCAN single points at the full cutoff, on the fine mesh with a search for lower electronic states, and on the coarse mesh, in our DFT code, 5 runs (107 atoms): 455 to 2,615 s each on 16 vCPUs (AMD EPYC, Intel Xeon).", "single points in HSE06, in our DFT code (107 atoms): 59 s on one H100.", "a search for single sites' forms with the learned potential PET-OMat-S 1.0, which only proposes structures, 2 runs (107 to 108 atoms): 73 to 214 s each on 4 vCPUs (Intel Xeon).", "r²SCAN relaxations of one site, in our DFT code, 2 runs (107 to 108 atoms): 220 to 313 s each on 8 vCPUs (AMD EPYC)."]}